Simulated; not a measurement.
{"formula": "KFe4HC13O13", "space_group": "Cc", "property": "effective masses", "method": {"name": "r²SCAN+rVV10 without spin–orbit coupling or phonons, as the bare bands' conductivity masses, averaged over each edge's carriers at 300 K", "program": "The DFT code and BoltzTraP2 26.3.1"}, "notes": ["A carrier's mass is the harmonic mean over directions.", "The distance to the next band is the least at one k-point, among the states within 0.1 eV of the edge.", "A density-of-states mass gives the effective density of states at 300 K, and can lie under the conductivity mass where a band isn't parabolic.", "Values are capped at 50 mₑ. A heavier mass is only rough, and the interpolation's noise can make it far too light.", "Coordinates of k are in the reciprocal axes of the conventional cell.", "The remaining notes are on the crystal's structure and ground state.", "The gap in r²SCAN+rVV10 is typically 20 to 30% too narrow, by our tests."], "caution": "Some of these results are doubtful; see the notes after them.", "values": {"electron_mass_mₑ": "over 50", "electron_masses_by_direction_mₑ": {"at 5° from the normal to the ab plane": "over 50", "along b": "over 50", "at 5° from a": "over 50"}, "electron_density_of_states_mass_mₑ": 18, "effective_density_of_conduction_states_at_300_K_per_cm3": 1.9e+21, "conduction_bottom_at": "zone-boundary point k = (0, 1, 0)", "distance_to_the_next_conduction_band_eV": 0.0, "hole_mass_mₑ": "over 50", "hole_masses_by_direction_mₑ": {"along b": "over 50", "at 2° from the normal to the bc plane": "over 50", "at 2° from c": "over 50"}, "hole_density_of_states_mass_mₑ": 24, "effective_density_of_valence_states_at_300_K_per_cm3": 3e+21, "valence_top_at": "zone-boundary point k = (0.5, 0.5, −0.5)", "distance_to_the_next_valence_band_eV": 0.0}, "structure": {"cell": {"a": 9.152, "b": 13.487, "c": 14.318, "beta": 91.8}, "sites": [["K", "4a", -0.0028, 0.0515, -0.0031], ["Fe", "4a", 0.0164, 0.3746, 0.1344], ["Fe", "4a", 0.1891, 0.2483, 0.2249], ["Fe", "4a", 0.2733, 0.2169, 0.6767], ["Fe", "4a", 0.4643, 0.1743, 0.8056], ["H", "4a", 0.492, 0.0754, 0.7372], ["C", "4a", 0.0415, 0.4136, 0.3832], ["C", "4a", 0.0566, 0.3139, 0.0302], ["C", "4a", 0.1315, 0.1271, 0.6644], ["C", "4a", 0.1621, 0.4576, 0.1255], ["C", "4a", 0.1754, 0.311, 0.7317], ["C", "4a", 0.2596, 0.1625, 0.3086], ["C", "4a", 0.2577, 0.2679, 0.566], ["C", "4a", 0.2792, 0.3471, 0.28], ["C", "4a", 0.2853, 0.1339, 0.8265], ["C", "4a", 0.3175, 0.2283, 0.1371], ["C", "4a", 0.3786, 0.046, 0.59], ["C", "4a", 0.4638, 0.2634, 0.6906], ["C", "4a", 0.4735, 0.2784, 0.8785], ["O", "4a", 0.0317, 0.1576, 0.1746], ["O", "4a", 0.0356, 0.0735, 0.6502], ["O", "4a", 0.0828, 0.2723, 0.9625], ["O", "4a", 0.0866, 0.4746, 0.4319], ["O", "4a", 0.11, 0.3726, 0.7665], ["O", "4a", 0.1852, 0.0996, 0.8628], ["O", "4a", 0.258, 0.3022, 0.4922], ["O", "4a", 0.2562, 0.4878, 0.6132], ["O", "4a", 0.3078, 0.1086, 0.3633], ["O", "4a", 0.2988, 0.0104, 0.0553], ["O", "4a", 0.3461, 0.4087, 0.3174], ["O", "4a", 0.4059, 0.2158, 0.0831], ["O", "4a", 0.4771, 0.3482, 0.9251]], "relaxed_in": "r²SCAN+rVV10", "starting_structure": "a measured one from the Crystallography Open Database"}, "ground_state": {"method": "r²SCAN+rVV10", "program": "dft", "energy_above_hull_meV_per_atom": 396, "magnetic_order": "none"}, "notes_on_the_results": {"notes": ["Electrons, whose edge lies at the zone-boundary point k = (0, 1, 0): 59 mₑ at 5° from the normal to the ab plane, 140 along b and 160 at 5° from a, with a harmonic mean of 99. Their density-of-states mass, with all bands and valleys, is 17.6 mₑ. At the edge's own wavevector, the next band lies 0.05 eV higher. Among the states within 0.1 eV of the edge, that vertical distance falls to zero.", "The valence band comes within 0.02 eV of its top at the zone-boundary point k = (0, 1, 0) too.", "Holes, whose edge lies at the zone-boundary point k = (0.5, 0.5, −0.5): 100 mₑ along b, 280 at 2° from the normal to the bc plane and 1200 at 2° from c, with a harmonic mean of 210. Their band comes within 0.02 eV of that edge at the zone-boundary point k = (0, 1, 0), where the gap counts as direct. Their density-of-states mass, with all bands and valleys, is 24.5 mₑ. At the edge's own wavevector, the next band lies 0.03 eV lower. Among the states within 0.1 eV of the edge, that vertical distance falls to zero.", "A check of the slopes at some points suggests that the interpolation makes the holes about 8% too light.", "The remaining notes are on the crystal's structure and ground state.", "Its volume ends 8% smaller than in the measured structure from which it began."], "on_the_method": {"known_error": "We have no test on bands as narrow as its electrons' and holes', whose masses depend strongly on the functional, and whose real carriers often hop as small polarons."}}, "run_times": {"this_property": ["r²SCAN+rVV10 single point with band energies, 4 runs (64 atoms, 16 k-points): from 26 s (bands at 22 k-points) to 6.5 min (bands at 320 k-points) on 16 vCPUs (AMD EPYC), summing to 14 min.", "BoltzTraP2, band interpolation and Boltzmann transport (64 atoms, 6 bands, 29 irreducible k-points): 3 s on 4 vCPUs (AMD EPYC).", "Together these used 3.8 vCPU-hours."]}}